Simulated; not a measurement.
{"formula": "Ba3Bi2F", "space_group": "Cmcm", "property": "Bader charges", "method": {"name": "r²SCAN+rVV10, with Bader's analysis of the density", "program": "our DFT code", "known_error": "In our tests on over 100 crystals, our DFT code's and VASP's mean charges of an element differed by 0.01 e in the median, and by about 0.3 e at most, in perchlorates, where our DFT code's match a calculation with all the electrons."}, "notes": ["Sites are numbered by element in the order of the structure's list, and are given only where an element's atoms differ by 0.05 e or more.", "A Bader charge is not an oxidation state: in a salt it's usually smaller, and in an alloy it also counts how the atoms share the space.", "Our own script averages the atoms' charges, and gives any maximum of the density on a bond between two like atoms of a non-metal or metalloid to those atoms.", "Electrons between the atoms, as in an electride, count as an atom's unless the density has a maximum there.", "The values leave out spin–orbit coupling."], "values": {"mean_charges_e": {"Ba": 1.32, "Bi": -1.53, "F": -0.88}, "charges_of_unlike_sites_e": {"Ba1": 1.4, "Ba2": 1.27, "Bi1": -1.34, "Bi2": -1.73}, "mean_basin_volumes_Å3": {"Ba": 29.5, "Bi": 54.4, "F": 16.4}}, "structure": {"cell": {"a": 4.648, "b": 24.602, "c": 7.472}, "sites": [["Ba", "4c", 0, 0.2127, 0.25], ["Ba", "8f", 0, 0.4128, 0.0153], ["Bi", "4c", 0, 0.0079, 0.25], ["Bi", "4c", 0, 0.8225, 0.25], ["F", "4c", 0, 0.6548, 0.25]], "relaxed_in": "r²SCAN+rVV10", "starting_structure": "a calculated one from the Alexandria database"}, "ground_state": {"method": "r²SCAN+rVV10", "program": "our DFT code", "energy_above_hull_meV_per_atom": 45, "magnetic_order": "none"}, "run_times": {"this_property": ["Our DFT code, r²SCAN+rVV10 single point with Bader charges (12 atoms, 288 k-points): 21 s on 16 vCPUs (AMD EPYC)."]}}